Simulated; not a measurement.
{"material": "rutile TiO₂ with 3 B for Ti and 1 interstitial B in 12 formula units, in the lowest arrangement found, stress-free", "wanted": "its permittivity, soft modes and gap, as a capacitor's dielectric", "series": ["rutile TiO₂ with 3 M for Ti and 1 interstitial M in 12 formula units, in the lowest arrangement found, stress-free: M changes", "rutile TiO₂ with n times 3 B for Ti and 1 interstitial B, in the lowest arrangement found, stress-free: the share changes"], "method": "Plane-wave PAW DFT in VASP 6.6.1 (a patched build, r10 and r13), at 0 K and without spin, in a neutral periodic cell, Ti₉B₄O₂₄. It has a cutoff of 600 eV, mostly the GW potentials, a correction for Pulay stress, and 8 k-points, moved a quarter of a step off Γ. The learned potential PET-MAD relaxed all 60 distinct arrangements of the added and missing atoms. It then searched for distortions from 222 shaken starts, and PBEsol relaxed its lowest 4 minima and went on from the lowest. The arrangements had two searches, of which the second and longer favoured symmetric ones, and replaced the first only if PBEsol put it 3 meV per formula unit lower. As the cell repeats, its added B atoms form endless sheets of sites under 4.7 Å apart. Each functional relaxed the atoms and the lattice itself, and went on downhill wherever a vibration at Γ was unstable, alone or with a strain, whose stiffness was taken from the learned potential. So only distortions with this cell's period were tried. Force constants are by central differences: along all 108 directions in PBEsol, and along the soft and polar ones (16 in r²SCAN+rVV10 and 20 in the LDA) in the others, with PBEsol's between the rest. Optical permittivities and Born charges are by perturbation theory, which VASP doesn't have for meta-GGAs. So each permittivity that is labelled r²SCAN+rVV10 has that functional's structure and forces, but PBEsol's optical part and Born charges on that structure. For fields of 1 MV/cm, the atoms are relaxed at fixed strain under the field's forces on their zero-field Born charges, with the symmetry that the field leaves. Gaps are on a finer mesh through Γ. A hybrid's is for the r²SCAN+rVV10 structure, as PBEsol's gap there plus the hybrid's change from it on a coarse mesh. The dielectric-dependent hybrid is PBE0 with its share of exact exchange set to 1 over PBEsol's mean optical permittivity there.", "definitions": "Permittivities are relative and at fixed strain, for one domain with classical ions at 0 K, and have no part from moving walls, hopping defects or carriers. a, b and c are the conventional axes of the ideal rutile structure, as this cell deforms them. Where it shears them, values along a, b and c are along the three perpendicular directions that lie nearest to them. A mean is a third of the trace. A numerical range is for every force constant being 0.1 eV/Å² stiffer or softer, and a permittivity is given as over a value where a direction that carries a dipole is too flat to resolve. The permittivity between two fields is the change in electric displacement over the change in field, each applied to the relaxed cell. An axis's soft mode is the lowest transverse vibration that gives at least a tenth of the ions' permittivity along it, or else the one that gives most. Where several give about a tenth, a slight change in the forces can change which that is. A negative frequency is an imaginary one. A polar distortion is one that allows a polarisation which the ions on their ideal sites wouldn't, and may be only a dopant's off-centring. Shifts are from the nearest ideal sites, less the anions' mean shift. Their polarisation has no part from the electrons, and includes that of the atoms that move around a dopant or vacancy, which isn't ferroelectricity. Space groups hold within 0.012 Å, and coordinations are Hoppe's effective ones. A cell's framework is the bonds of the cations on Ti's sites, up to 1.3 times each one's mean length. The cell counts as its phase while it keeps most of the ideal framework's bonds, gains few others, and keeps roughly its shape, so it may be tilted, distorted, or rebuilt around a dopant.", "known_errors": ["Against measurements, where the first method is judged by marks that were set beforehand. In these checks alone, a cell with any polar distortion counts as having a 1/ε of 0, since none of the measured crystals is ferroelectric.", "1/ε of rutile, anatase, SnO₂ and GeO₂ at room temperature, in r²SCAN+rVV10, PBEsol and the LDA: 7 values are off by a mean 27%, 31% and 21%, or with signs −23%, −31% and −19% (mark 20%). That misses.", "1/ε of rutile, titanates and BaZrO₃ under 50 K, in r²SCAN+rVV10, PBEsol and the LDA: 6 values are off by a mean 32%, 49% and 31%, or with signs −27%, −49% and −2.7% (mark 20%). That misses.", "1/ε between undoped oxides or their axes, in r²SCAN+rVV10, PBEsol and the LDA: 20 changes are off by 23%, 24% and 26% of their mean size (mark 50%); the sign is right in 20, 20 and 20 of 20 (mark 80%). That passes. Scored again afterwards, with each polar cell's own permittivity: 20 changes are off by 24%, 26% and 26% of their mean size; the sign is right in 20, 19 and 20 of 20.", "1/ε with doping or alloying, in rutile, perovskites and MgO, where Al in rutile has only a sign, in r²SCAN+rVV10, PBEsol and the LDA: 7 changes are off by 132%, 122% and 136% of their mean size (mark 50%); the sign is right in 8, 5 and 7 of 10 (mark 80%). That misses. Scored again afterwards, with each polar cell's own permittivity: 7 changes are off by 62%, 72% and 63% of their mean size; the sign is right in 8, 6 and 7 of 10.", "SrTiO₃'s permittivity between ±1 MV/cm at room temperature, from a fit that is probably extrapolated, and which of two directions in rutile a field lowers more, in r²SCAN+rVV10, PBEsol and the LDA: 1 value is off by 39%, 54% and 17%, or with signs 39%, 54% and 17% (mark 30%); the sign is right in 1, 1 and 1 of 1 (mark 100%). That misses.", "Undoped oxides' soft modes at room temperature, in r²SCAN+rVV10, PBEsol and the LDA: 11 values are off by a mean 17%, 27% and 15%, or with signs −14%, −27% and −9% (mark 15%). That misses.", "Undoped oxides' lattice constants at room temperature, in r²SCAN+rVV10, PBEsol and the LDA: 12 values are off by a mean 0.2%, 0.3% and 1.2%, or with signs −0.2%, −0.3% and −1.2% (mark 0.5%). That passes.", "Undoped oxides' optical permittivity, which for the first method is PBEsol's on its structure, in r²SCAN+rVV10, PBEsol and the LDA: 7 values are off by a mean 15%, 16% and 15%, or with signs 15%, 16% and 15% (mark 10%). That misses.", "Undoped oxides' gaps, mostly optical ones, in HSE06, the dielectric-dependent hybrid, r²SCAN+rVV10, PBEsol and the LDA: 18 values are off by a mean 8%, 6%, 29%, 42% and 40%, or with signs −2.6%, 3.0%, −29%, −42% and −40% (mark 10%); 11 changes are off by 38%, 20%, 38%, 48% and 43% of their mean size (mark 50%); the sign is right in 10, 11, 10, 9 and 10 of 11 (mark 80%). That passes.", "Undoped rutile TiO₂ is much too soft here. Its permittivity in r²SCAN+rVV10 is about 270 along a and 440 along c, against a measured 90 and 167 at room temperature, and 115 and 251 at 4 K (Samara and Peercy). So it probably turns polar too readily with strain or dopants. In PBEsol even the stress-free crystal distorts, by its vibration at (½, ½, ¼), which the real one doesn't.", "A ferroelectric cell's permittivity is that of one frozen domain. So a dopant or strain that makes it more polar can lower it here, and yet raise it at room temperature, by bringing the Curie point nearer. No such permittivity has a check against measurements.", "A finer k-mesh moved a soft mode's force constant by up to 0.1 eV/Å² in rutile, anatase and SrTiO₃, which is about 3% of a permittivity of 100, and 30% of one of 1,000. Equivalent axes can differ by as much. Four cases were repeated whole on finer meshes, which moved their gaps by under 1%.", "In the first 63 repeats in Quantum ESPRESSO, with other potentials, PBEsol's 1/ε differed by a median 3%. Soft crystals differed more: KTaO₃'s permittivity was about 330 here and 2,500 there, and BaO's 109 and 75.", "A doped cell is one arrangement, and not an average over them. So the arrangement, and the cell's shape, can decide the sign of a change, and of a trend with the share.", "The learned potential slightly favours polar forms. Of the first 135 cells that were searched again from another seed, two ended lower, by 1 and 4 meV per formula unit. "], "doubts": ["Some of these results are doubtful; see the notes after them."], "static_permittivity_along_a_b_c": {"r²SCAN+rVV10": [43.0, 50.6, 37.2], "PBEsol": [44.6, 54.5, 39.7], "LDA": [44.8, 52.0, 35.7]}, "mean_static_permittivity": {"r²SCAN+rVV10": 43.6, "PBEsol": 46.3, "LDA": 44.1}, "principal_static_permittivities": {"r²SCAN+rVV10": [35.7, 37.5, 57.7], "PBEsol": [37.6, 40.1, 61.3], "LDA": [34.8, 36.4, 61.2]}, "optical_permittivity_along_a_b_c": {"PBEsol on the r²SCAN+rVV10 structure": [5.55, 5.86, 6.43], "PBEsol": [5.49, 5.83, 6.4], "LDA": [5.64, 5.93, 6.47]}, "along b (the most polarisable axis in PBEsol)": {"static_permittivity's_numerical_range": {"r²SCAN+rVV10": [49.2, 52.1], "PBEsol": [52.8, 56.4], "LDA": [50.5, 53.6]}, "permittivity_between_fields_of_±1_MV_per_cm": {"r²SCAN+rVV10": 51.3, "PBEsol": 55.8, "LDA": 52.1}, "polarisation_gained_in_each_field_uC_per_cm2": {"r²SCAN+rVV10": [4.21, 4.7], "PBEsol": [4.45, 5.25], "LDA": [4.35, 4.71]}, "energy_stored_in_each_field_J_per_cm3": {"r²SCAN+rVV10": [2.07, 2.4], "PBEsol": [2.19, 2.72], "LDA": [2.15, 2.37]}}, "soft_mode_along_a_b_c_per_cm": {"r²SCAN+rVV10": [144, 126, 262], "PBEsol": [137, 108, 280], "LDA": [140, 124, 327]}, "its_share_of_the_ions'_permittivity": {"r²SCAN+rVV10": [0.2, 0.27, 0.09], "PBEsol": [0.16, 0.15, 0.06], "LDA": [0.2, 0.26, 0.13]}, "the_cell's_lowest_and_highest_optical_vibration_per_cm": {"PBEsol": [88, 1284]}, "gap_eV": {"r²SCAN+rVV10": 2.75, "PBEsol": 2.4, "LDA": 2.37, "HSE06": 3.97, "dielectric-dependent hybrid": 3.93}, "dielectric-dependent_hybrid's_share_of_exact_exchange": 0.168, "a_b_c_A": {"r²SCAN+rVV10": [4.721, 4.57, 2.849], "PBEsol": [4.731, 4.581, 2.847], "LDA": [4.67, 4.535, 2.826]}, "angles_deg": {"r²SCAN+rVV10": [89.7, 90.1, 90.7], "PBEsol": [89.7, 90.1, 90.7], "LDA": [89.6, 90.0, 90.5]}, "volume_per_formula_unit_A3": {"r²SCAN+rVV10": 30.73, "PBEsol": 30.85, "LDA": 29.93}, "mean_polar_shift_of_Ti_along_a_b_c_A": {"r²SCAN+rVV10": [0.001, 0.016, -0.03], "PBEsol": [0.003, 0.017, -0.03], "LDA": [0.001, 0.014, -0.029]}, "polarisation_of_the_ions'_shifts_by_formal_charges_uC_per_cm2": {"r²SCAN+rVV10": 12.1, "PBEsol": 12.5, "LDA": 11.8}, "what_explains_them_in_r²SCAN+rVV10": {"by_element": {"Ti": {"mean_bond_A": 1.929, "shortest_bond_A": 1.767, "coordination": 5.3, "largest_shift_A": 0.23, "mean_PBEsol_born_charge_along_a_b_c_e": [5.42, 5.6, 6.21]}, "B": {"mean_bond_A": 1.405, "shortest_bond_A": 1.347, "coordination": 3.2, "largest_shift_A": 1.2, "mean_PBEsol_born_charge_along_a_b_c_e": [1.74, 3.02, 3.96]}, "O": {"largest_shift_A": 0.49, "mean_PBEsol_born_charge_along_a_b_c_e": [-2.32, -2.6, -2.99]}}, "framework's_bonds": {"ideal": 72, "lost": 9, "new": 1}, "valence_edge": {"over_the_mean_potential_at_the_oxygen_cores_eV": 122.63, "elements'_shares": {"O": 0.97}}, "conduction_edge": {"over_the_mean_potential_at_the_oxygen_cores_eV": 125.38, "elements'_shares": {"Ti": 0.94, "O": 0.06}}}, "changes": {"from": "rutile TiO₂, stress-free", "1000 over the mean static permittivity": {"r²SCAN+rVV10": 19.8, "PBEsol": 19.5, "LDA": 18.6, "methods_agree_on_the_sign": "yes"}, "the permittivity between fields of ±1 MV/cm along the most polarisable axis": {"r²SCAN+rVV10": -252.7, "PBEsol": -359.2, "LDA": -219.9, "methods_agree_on_the_sign": "yes"}, "the gap, in eV": {"r²SCAN+rVV10": 0.54, "PBEsol": 0.53, "LDA": 0.53, "HSE06": 0.57, "dielectric-dependent hybrid": 0.93, "methods_agree_on_the_sign": "yes"}}, "r²SCAN+rVV10_structure": {"cell_A": [[4.693, 4.542, 0.008], [4.749, -4.597, -0.016], [0.008, -0.023, -8.547]], "fractional_positions": {"Ti": "0.9830 0.4790 0.8328; 0.9978 0.5162 0.4994; 0.9906 0.4895 0.1654; 0.4776 0.9630 0.8420; 0.9923 0.0004 0.6874; 0.5078 0.0172 0.4966; 0.0007 0.0076 0.3436; 0.4918 0.4885 0.6529; 0.4872 0.4584 0.9998", "B": "0.7112 0.1259 0.1622; 0.8996 0.8631 0.0068; 0.5842 0.6396 0.3350; 0.3621 0.8749 0.1737", "O": "0.9988 0.2037 0.8206; 0.9727 0.8040 0.8611; 0.1849 0.5185 0.6651; 0.9954 0.1909 0.5025; 0.9868 0.8066 0.4973; 0.1613 0.4802 0.3299; 0.9191 0.2057 0.1804; 0.9872 0.7970 0.1456; 0.1871 0.4787 0.0039; 0.4870 0.2912 0.8276; 0.2984 0.9783 0.6695; 0.6868 0.9867 0.6679; 0.4796 0.2851 0.5073; 0.2916 0.9744 0.3067; 0.6932 0.0051 0.3124; 0.5493 0.2683 0.1426; 0.3340 0.9518 0.0287; 0.7269 0.9901 0.0155; 0.4947 0.6819 0.8325; 0.5025 0.6956 0.4764; 0.4803 0.6913 0.1923; 0.7893 0.4976 0.6616; 0.7689 0.5396 0.3291; 0.7883 0.5046 0.9927"}}, "notes_on_the_results": {"doubts": ["The rutile cell is partly rebuilt, since its framework has 1 bond that the ideal phase lacks."]}, "run_times": ["a search with the learned potential PET-MAD, 2 runs (37 atoms): 310 to 499 s each on 16 vCPUs (AMD EPYC).", "a search with the learned potential PET-MAD, 2 runs (37 atoms): 346 to 483 s each on 32 vCPUs (AMD EPYC).", "PBEsol relaxation in VASP, 10 runs (37 atoms): 150 to 660 s each on 32 vCPUs (AMD EPYC, Intel Xeon).", "PBEsol forces on displaced atoms in VASP, 55 runs (37 atoms): 690 to 1,979 s each on 32 vCPUs (AMD EPYC, Intel Xeon).", "r²SCAN+rVV10 relaxation in VASP, 5 runs (37 atoms): 926 to 2,069 s each on 32 vCPUs (AMD EPYC, Intel Xeon).", "PBEsol permittivity and Born charges by perturbation theory in VASP, 4 runs (37 atoms): 715 to 1,657 s each on 32 vCPUs (AMD EPYC).", "r²SCAN+rVV10 forces on displaced atoms in VASP, 28 runs (37 atoms): 686 to 2,256 s each on 32 vCPUs (AMD EPYC, Intel Xeon).", "LDA relaxation in VASP, 4 runs (37 atoms): 254 to 652 s each on 32 vCPUs (AMD EPYC, Intel Xeon).", "LDA forces on displaced atoms in VASP, 18 runs (37 atoms): 111 to 1,431 s each on 32 vCPUs (AMD EPYC, Intel Xeon).", "r²SCAN+rVV10 relaxation under constant forces in VASP, 2 runs (37 atoms): 678 to 989 s each on 32 vCPUs (AMD EPYC, Intel Xeon).", "r²SCAN+rVV10 levels on a fine mesh in VASP (37 atoms): 477 s on 32 vCPUs (Intel Xeon).", "PBEsol relaxation under constant forces in VASP, 2 runs (37 atoms): 192 to 320 s each on 32 vCPUs (AMD EPYC, Intel Xeon).", "PBEsol levels on a fine mesh in VASP, 4 runs (37 atoms): 219 to 364 s each on 32 vCPUs (AMD EPYC, Intel Xeon).", "LDA permittivity and Born charges by perturbation theory in VASP (37 atoms): 749 s on 32 vCPUs (AMD EPYC).", "LDA relaxation under constant forces in VASP, 2 runs (37 atoms): 241 to 298 s each on 32 vCPUs (AMD EPYC, Intel Xeon).", "LDA levels on a fine mesh in VASP (37 atoms): 391 s on 32 vCPUs (AMD EPYC).", "HSE06 single point in VASP, 3 runs (37 atoms): 712 to 1,442 s each on 32 vCPUs (AMD EPYC).", "dielectric-dependent hybrid single point in VASP (37 atoms): 943 s on 32 vCPUs (AMD EPYC)."]}